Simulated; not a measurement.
{"formula": "NaCu3Te2", "space_group": "R-3m", "property": "orbital make-up of the electronic states", "method": {"name": "r²SCAN, with Löwdin's projections of the states", "program": "our DFT code", "known_error": "In our tests on 61 crystals, our DFT code and VASP agreed within 0.05 eV on a centre and 1 point on a share nine times in ten, but another choice of orbitals often changes a share by 10 to 60% of itself, and typically moves a centre by 0.1 eV, or by 0.3 for an early metal's d and 0.7 for a metal's p."}, "notes": ["Our DFT code projects the states on free atoms' orbitals, made orthogonal by Löwdin's method, and our own script averages over energy, so counts and shares are approximate.", "A shell's centre is the mean energy of the middle 80% of its filled states, over all its element's atoms, and its marks are the means around their 10% and 90% points. Its count includes its share of the bonds, so a formally empty shell has one too.", "Energies are from the valence-band top, and states are counted down to −12 eV, or −17 for Te 5s and Te 5p. A shell may have gaps between its marks, so its centre is a mean and needn't be a level. Weight in a distant band can pull a mark far out, and the centre too.", "The shares of the highest filled and the lowest empty state are means over any states that are degenerate with them. Those within 0.3 eV can differ, since a flatter band nearby can outweigh that state.", "These states are calculated without spin–orbit coupling, which would split Te 5p.", "The remaining notes are on the crystal's structure and ground state.", "r²SCAN puts Cu's and Ag's filled d levels too high, so such a compound's gap is typically 0.6 to 1.1 eV too narrow, and can close.", "With spin–orbit coupling a gap in r²SCAN is usually too narrow, so it needn't be nearer the real one than the gap without."], "caution": "Some of these results are doubtful; see the notes after them.", "values": {"filled_shells": {"Cu 3d": {"electrons_per_atom": 9.8, "centre_eV": -2.8, "lower_mark_eV": -4.2, "upper_mark_eV": -1.6}, "Te 5s": {"electrons_per_atom": 1.8, "centre_eV": -11.83, "lower_mark_eV": -12.5, "upper_mark_eV": -7.8}, "Te 5p": {"electrons_per_atom": 4.9, "centre_eV": -3.38, "lower_mark_eV": -5.9, "upper_mark_eV": -0.7}}, "shares_within_0.3_eV_of_the_valence_band_top_percent": {"Te 5p": 70, "Cu 3d": 28, "the rest": 2}, "shares_within_0.3_eV_of_the_conduction_band_bottom_percent": {"Te 5s": 28, "Te 5p": 21, "Cu 3d": 3, "the rest": 49}, "shares_of_the_highest_filled_state_percent": {"Te 5p": 78, "Cu 3d": 21, "the rest": 1}, "shares_of_the_lowest_empty_state_percent": {"Te 5s": 33, "Te 5p": 11, "Cu 3d": 2, "the rest": 53}}, "structure": {"cell": {"a": 4.246, "c": 23.777}, "sites": [["Na", "3a", 0, 0, 0], ["Cu", "3b", 0, 0, 0.5], ["Cu", "6c", 0, 0, 0.1338], ["Te", "6c", 0, 0, 0.2458]], "relaxed_in": "r²SCAN", "starting_structure": "a calculated one from the Materials Project"}, "ground_state": {"method": "r²SCAN", "program": "our DFT code", "energy_above_hull_meV_per_atom": 59, "magnetic_order": "none"}, "notes_on_the_results": {"notes": ["The rest of the states lies in shells that aren't named, such as most elements' outer s, or in no orbital, as between the atoms. At the conduction-band bottom it is so large that the named shells are a poor description. Most metals' empty p shells aren't projected on, so their neighbours' counts and shares take in part of that weight.", "The remaining notes are on the crystal's structure and ground state.", "The crystal's relaxation began in space group R3m with 6 atoms in the primitive cell, and ended within 0.03 Å of the higher symmetry of space group R-3m.", "Another structure of this formula, one from Alexandria in space group C2/m, lies 24 meV per atom below the crystal."]}, "run_times": {"this_property": ["Our DFT code, r²SCAN single point with density of states (6 atoms, 8×8×8 k-mesh, 15×15×15 k-mesh for the density of states): 26 s on 16 vCPUs (AMD EPYC)."]}}